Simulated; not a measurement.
{"formula": "Rb2CaCd2Te4", "space_group": "C2/m", "property": "spin–orbit splittings at the band edges", "method": {"name": "r²SCAN with spin–orbit coupling", "program": "dft", "known_error": "In our tests on 11 semiconductors with no atom heavier than tellurium, r²SCAN's split-off energies were typically 5% under the measured ones (in Carrier and Wei, arXiv:cond-mat/0403409), while its gaps are usually too narrow, and its spin splittings have had only one test against measurement (Sakano et al., arXiv:1205.3005)."}, "notes": ["The bands, and so the gap, were made self-consistent with spin–orbit coupling, with no atom moved.", "The crystal has an inversion, which with time reversal keeps every level twofold, so no band's spins are split.", "The remaining notes are on the crystal's structure and ground state.", "The gap in r²SCAN+rVV10 is typically 20 to 30% too narrow, by our tests.", "With spin–orbit coupling a gap in r²SCAN+rVV10 is usually too narrow, so it needn't be nearer the real one than the gap without."], "caution": "Some of these results are doubtful; see the notes after them.", "structure": {"cell": {"a": 17.142, "b": 4.57, "c": 8.655, "beta": 109.02}, "sites": [["Rb", "4i", 0.1243, 0, 0.5552], ["Ca", "2a", 0, 0, 0], ["Cd", "4i", 0.3297, 0, 0.0218], ["Te", "4i", 0.2055, 0, 0.1922], ["Te", "4i", 0.4873, 0, 0.2437]], "relaxed_in": "r²SCAN+rVV10", "starting_structure": "a calculated one from the Alexandria database"}, "values": {"r²SCAN_gap_without_the_coupling_eV": 1.86, "r²SCAN_gap_with_the_coupling_eV": 1.68, "valence_top_at": "Γ", "conduction_bottom_at": "Γ", "valence_spin_splitting_meV": 0, "valence_spin_splitting_coefficient_α_eV_Å": 0, "conduction_spin_splitting_meV": 0, "conduction_spin_splitting_coefficient_α_eV_Å": 0}, "ground_state": {"method": "r²SCAN+rVV10", "program": "dft", "energy_above_hull_meV_per_atom": 0, "magnetic_order": "none"}, "notes_on_the_results": {"notes": ["Without the coupling, the valence edge at Γ has three levels within 457 meV. With it, the second pair of levels there lies 260 meV lower than the first, and the third 778 meV lower. The closest fit to one threefold level has a split-off energy of 551 meV. That doesn't count as a value, since levels so far apart may be unrelated, and fit by chance.", "Without the coupling, the conduction edge isn't a threefold level that lies clear of the other bands, so it gets no split-off energy."]}, "run_times": {"this_property": ["r²SCAN single point, 2 runs (9 atoms): 8 s (36 k-points) and 28 s (135 k-points) on 4 vCPUs (AMD EPYC).", "r²SCAN single point with band energies, 2 runs (9 atoms, 36 k-points): 13 s (bands at 5 k-points) and 35 s (bands at 64 k-points) on 4 vCPUs (AMD EPYC).", "r²SCAN+SOC single point with band energies (9 atoms, 36 k-points, with a search for the band edges over many further k-points): 9 s on 16 vCPUs (AMD EPYC).", "Together these used 8.0 vCPU-minutes."]}}